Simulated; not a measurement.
{"formula": "Li2SiO3", "space_group": "Cmc2_1", "property": "relaxed structure and ground state", "method": {"name": "r²SCAN+D4", "program": "dft", "in_general": "The crystal is relaxed with density functional theory in a plane-wave PAW code, using r²SCAN+D4, with spin. That is r²SCAN, a meta-GGA functional, with the D4 correction for dispersion forces. DFT starts from a learned potential's guess (PET-MAD or PET-OMat) where that lies near the starting structure, and from the starting structure too where the guess goes far. A few collinear magnetic orders are tried wherever a moment survives, and the relaxation keeps the starting symmetry unless such an order lowers it. All this is at 0 K, for perfectly ordered crystals, without zero-point energy, spin–orbit coupling or a Hubbard U. D4 adds an attraction between pairs of atoms, whose strength goes by their elements, their numbers of neighbours and their estimated charges, and a term for triples. For many elements the pairs' strength can change abruptly with the number of neighbours, which put steps of up to 40 meV per atom in the energies of their measured crystals as we scaled the cells. Such steps turned up with Be, Na, Mg, K, Ca, Cr, Mn, Fe, Co, Ni, Rb, Sr, Tc, Ru, Pd, In, Sn, Cs, Ba, Eu, Re, Os, Tl and Pb, though seldom with some of them. Smaller ones, of up to about 7 meV per atom, also turned up with some of the other elements, most often Mo and W."}, "values": {"volume_Å3_per_atom": 9.65, "density_g_per_cm3": 2.58, "formation_energy_eV_per_atom": -2.767, "band_gap_eV": 6.12, "least_direct_gap_eV": 6.43, "magnetic_order": "none"}, "structure": {"cell": {"a": 9.319, "b": 5.342, "c": 4.65}, "sites": [["Li", "8b", 0.174, 0.1568, 0], ["Si", "4a", 0, 0.3276, 0.4967], ["O", "4a", 0, 0.3835, 0.8519], ["O", "8b", 0.1456, 0.1895, 0.4127]], "relaxed_in": "r²SCAN+D4", "starting_structure": "a measured one from the Crystallography Open Database", "before_relaxation": {"space_group": "Cmc2_1", "cell": {"a": 9.394, "b": 5.404, "c": 4.649}, "sites": [["Li", "8b", 0.1737, 0.1551, 0], ["Si", "4a", 0, 0.3297, 0.4936], ["O", "4a", 0, 0.3857, 0.8485], ["O", "8b", 0.1446, 0.1923, 0.4132]]}}, "measured": ["Measured at 298 K: a = 9.394 Å, b = 5.404 Å and c = 4.649 Å (Arima et al., Journal of the Ceramic Society of Japan, 2023; COD 1572506). The relaxed volume is 1.9% smaller. In the measured cell, the relaxed fractional coordinates put every atom within 0.02 Å of its measured place."], "notes_on_the_results": {"notes": ["Relaxed Li₂SiO₃: space group Cmc2_1, 12 atoms in the primitive cell, 9.65 Å³ per atom, 2.58 g/cm³", "Neighbours: Li has 4 O (2 at 1.91, 1 at 1.95 and 1 at 2.14 Å) [LiO₄ tetrahedron, uneven bonds, angles 99 to 119°; 1 more O at 2.75 Å]. Si has 4 O (2 at 1.59 and 2 at 1.68 Å) [SiO₄ tetrahedron, angles 103 to 117°]. O1 has 2 Si at 1.68 Å (124° apart) and 2 Li at 2.14 Å. O2 has 1 Si at 1.59 Å and 3 Li (2 at 1.91 and 1 at 1.95 Å). The shortest Li–Li distance is 2.87 Å, Li–Si 2.97 Å and Si–Si 2.97 Å.", "Formation energy: −2.767 eV per atom, from bcc Li (space group Im-3m), Si (space group Fd-3m) and O₂ molecules.", "Magnetism: no moments survive from a start with parallel spins.", "Band gap (r²SCAN+D4): 6.12 eV, indirect, from the zone-boundary point k = (0, 0, 0.5) to Γ. The least direct gap is 6.43 eV, at Γ. Here k is in the reciprocal axes of the conventional cell."]}, "run_times": {"this_calculation": ["r²SCAN+D4 single point, 2 runs (12 atoms): 14 s (336 k-points) and 42 s (96 k-points, spin-polarised) on 4 vCPUs (AMD EPYC).", "r²SCAN+D4 relaxation (12 atoms, 96 k-points, 4 steps): 28 s on 4 vCPUs (AMD EPYC).", "r²SCAN+D4 single point with band energies, 3 runs (12 atoms, 96 k-points): from 6 s (bands at 15 k-points) to 20 s (bands at 115 k-points) on 4 vCPUs (AMD EPYC), summing to 33 s.", "Together these used 7.8 vCPU-minutes."]}}